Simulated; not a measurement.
{"material": "amorphous SiO₂/largely crystalline HfO₂ with an oxide layer of 75% P and 25% La", "family": "dipole layers between amorphous silica and largely crystalline hafnia", "design": {"dopant": "La", "codopant": "P", "share": 75}, "added_cations_1e14_per_cm2": {"La": 1.81, "P": 5.44}, "method": "Learned potentials made this structure. NEP89 quenched the two films, and PET-MAD relaxed them, and then, with every mass set to 25 u, melted the middle of the stack at 5000 K, held it at 3200 K for 4.5 ps, cooled it to 1400 K in 9 ps and then to 100 K, and relaxed it. r²SCAN at 500 eV (PAW, Γ point, dipole correction) then relaxed it for up to 12 steps, towards 0.12 eV/Å. Atoms tagged 0 stayed where the potentials put them, and those tagged 2 moved as one body. The undoped stacks' and crystalline oxides' values were calculated beforehand in the DFT code, with the same PAW files. A threshold shift is the vacuum step of a blank, which is the same stack with a layer of HfO₂, less this stack's. In trials with P alone, no chain of bonds joined the silica to the hafnia in 3 of 16 cells. The shift of such a cell is that of two separate faces with the oxide between them, and not of a bonded gate stack.", "check_against_measurements": "This method missed its check: for six elements, differences between mean shifts were 0.32 V off, where 0.25 was allowed and predicting no change gives 0.44. That supports a large change's direction, and not its size. The other quantities are unchecked. No measured shift was compared for P.", "limits": "There is no silicon channel, gate metal or fixed charge, and the layer was put at the interface by hand. The potentials have no explicit long-range electrostatics. PET-MAD's energies favour large dipoles more than r²SCAN's do, so it probably exaggerates differences between layers. The slab's free faces can set its gap. The melt's height is fixed by an assumed volume for each oxide, which the added thickness mostly repeats.", "note": "This is one small glass. Its step scatters from glass to glass by 0.6 to 1.2 V, depending on the layer, so only the mean of many is a prediction. A state's shares are as the DFT code divides it among the atoms, and another division would give other shares.", "zero_of_the_shifts": "The blank only adds HfO₂ to HfO₂, which should shift nothing, yet its vacuum step lies 0.26 ± 0.05 V from that of the stack with no layer, for an unknown cause. So the zero of these shifts is unsure by about that much, and those from the blank were mostly more negative than the measured ones.", "threshold_shift_of_all_cells_V": {"mean": -0.51, "standard_error": 0.103, "cells": 127, "mean_from_the_stack_with_no_layer": -0.246}, "r2SCAN": {"vacuum_step_hafnia_less_silica_eV": -0.872, "slab_gap_eV": 4.32, "highest_filled_state_shares": {"Si": 0.0, "O": 0.95, "Hf": 0.05, "P": 0.0, "La": 0.0}, "lowest_empty_state_shares": {"Si": 0.0, "O": 0.38, "Hf": 0.61, "P": 0.0, "La": 0.0}, "threshold_shift_V": -0.533, "largest_force_left_eV_per_angstrom": 0.064, "dopants": {"La": {"effective_coordination_number": 5.26, "oxygen_bond_angstrom": 2.413, "share_of_its_oxygens_on_Si": 0.1, "share_of_its_oxygens_on_Hf": 0.3}, "P": {"effective_coordination_number": 3.89, "oxygen_bond_angstrom": 1.535, "share_of_its_oxygens_on_Si": 0.17, "share_of_its_oxygens_on_Hf": 0.48}}, "Si_O_Si_bridges": 46, "oxygens_on_one_Si": 4, "O_O_bonds": 0}, "structure_from_the_learned_potentials": {"cell_angstrom": [10.5, 10.5, 30.0], "elements": "Si O Si O O Si Si O Si O O O O Si O Si O O O O Si O Si O O Si Si Si O O O O Si O O Si O O O Si O O O Si O Si O O O O O O O Si Si O O O O O O O Si Si Si O Si O O Si O O O Hf O O O Hf Hf O Hf O O O O O O O O O O Hf O O O Hf O O O Hf O O O O O Hf O O O Hf O Hf O Hf Hf O Hf O O O O O Hf Hf O Hf Hf O O O Hf O Hf Hf O O Hf O O O Hf O Hf Hf P O La P O O O O O O P O O P O O O O O La P O O P O O", "tags": "00001100011011111111101000011110101011010100110101001100111000000000110012211121221212212221111111212211222122122122121112221111221221122122211111111111111111111111111111", "positions_angstrom": [[4.75, 7.036, 8.576], [2.42, 5.132, 5.83], [0.911, 1.338, 6.095], [9.968, 1.146, 5.326], [8.288, 0.662, 11.905], [7.218, 5.561, 9.222], [4.015, 5.354, 6.208], [6.361, 6.863, 8.786], [9.177, 10.267, 5.759], [9.945, 7.298, 9.131], [5.604, 0.93, 11.814], [8.077, 5.046, 7.928], [1.973, 3.462, 12.849], [4.266, 0.656, 10.944], [6.122, 4.59, 9.961], [0.845, 8.395, 11.471], [2.637, 4.239, 10.377], [6.637, 10.268, 16.804], [4.536, 0.793, 9.351], [1.375, 8.82, 9.945], [1.64, 4.837, 9.266], [4.184, 5.686, 7.816], [3.724, 8.079, 11.432], [8.884, 2.545, 8.041], [4.571, 6.675, 5.42], [6.017, 2.934, 6.183], [1.333, 4.062, 6.424], [7.036, 1.482, 11.311], [2.253, 7.916, 12.15], [6.376, 5.533, 12.501], [3.862, 9.655, 11.283], [9.097, 10.41, 7.399], [0.831, 2.424, 13.348], [2.568, 8.235, 5.439], [3.105, 1.721, 11.308], [8.727, 3.839, 7.067], [0.059, 9.711, 11.973], [7.043, 1.294, 9.685], [7.56, 3.459, 5.978], [9.805, 6.221, 10.322], [10.188, 4.301, 6.43], [10.2, 3.077, 14.317], [1.618, 2.688, 5.589], [0.97, 7.788, 8.792], [1.879, 6.424, 8.906], [9.832, 0.57, 11.423], [4.386, 8.223, 7.516], [0.099, 1.845, 12.045], [6.209, 0.022, 7.434], [9.86, 0.696, 9.815], [0.701, 8.116, 7.257], [10.209, 9.089, 5.238], [0.152, 4.867, 9.953], [3.056, 3.318, 11.633], [6.171, 10.5, 5.804], [0.667, 1.459, 7.694], [8.267, 5.814, 10.436], [4.552, 3.796, 12.005], [4.101, 7.344, 10.043], [5.818, 1.536, 5.343], [7.659, 10.104, 5.229], [1.819, 3.884, 7.945], [4.148, 8.184, 5.893], [5.887, 1.155, 8.544], [1.2, 8.951, 5.953], [4.926, 4.071, 5.79], [9.696, 1.158, 8.285], [5.078, 9.391, 5.303], [7.098, 3.04, 11.789], [6.037, 4.247, 11.553], [1.77, 10.483, 5.964], [5.759, 2.565, 7.753], [4.48, 6.671, 19.486], [4.392, 2.47, 24.347], [0.392, 9.474, 22.759], [0.621, 7.498, 19.036], [2.424, 5.346, 18.943], [0.584, 9.423, 20.547], [7.058, 7.72, 23.244], [6.023, 2.083, 18.153], [4.395, 5.968, 24.346], [3.249, 0.72, 24.769], [6.927, 0.91, 21.126], [5.691, 7.718, 24.716], [4.302, 10.045, 17.574], [0.394, 5.972, 22.758], [5.642, 9.472, 22.76], [9.27, 7.606, 17.254], [0.439, 4.22, 24.713], [8.168, 2.47, 22.955], [8.17, 5.97, 22.953], [1.197, 5.986, 20.486], [2.54, 2.464, 18.448], [1.568, 1.171, 14.082], [1.92, 4.171, 21.172], [6.147, 5.996, 20.489], [1.014, 10.093, 18.636], [8.156, 2.418, 19.349], [8.498, 4.22, 24.766], [9.097, 6.939, 19.186], [5.64, 2.471, 22.76], [3.25, 7.721, 24.768], [0.426, 2.343, 19.667], [9.896, 5.372, 20.056], [0.389, 2.469, 22.756], [9.644, 2.469, 24.343], [3.248, 4.221, 24.771], [9.752, 0.701, 16.916], [5.69, 4.219, 24.716], [9.646, 9.469, 24.347], [4.293, 1.635, 19.967], [9.643, 5.969, 24.344], [0.442, 0.721, 24.716], [6.126, 2.506, 20.172], [1.807, 4.22, 23.243], [2.92, 9.471, 22.956], [0.75, 1.577, 17.756], [5.642, 5.97, 22.759], [9.293, 8.381, 20.547], [6.948, 7.677, 21.107], [6.932, 4.189, 21.09], [8.5, 0.722, 24.771], [4.394, 9.47, 24.345], [7.057, 0.72, 23.245], [1.714, 7.819, 21.188], [7.608, 9.61, 20.458], [0.579, 8.59, 17.24], [7.283, 6.092, 18.826], [2.917, 2.471, 22.958], [2.921, 5.969, 22.956], [2.442, 2.348, 20.459], [5.69, 0.722, 24.718], [1.807, 0.719, 23.241], [7.932, 1.195, 17.56], [7.029, 7.953, 11.956], [8.169, 9.47, 22.962], [1.809, 7.72, 23.242], [1.795, 0.602, 21.139], [8.5, 7.717, 24.77], [0.441, 7.721, 24.714], [7.056, 4.22, 23.242], [2.082, 7.59, 16.632], [4.144, 1.556, 17.733], [9.397, 2.237, 20.889], [4.618, 4.415, 15.983], [6.316, 7.2, 14.323], [3.76, 7.611, 15.242], [6.221, 7.079, 12.797], [3.832, 5.184, 14.964], [4.161, 2.99, 16.25], [6.071, 9.157, 19.078], [6.113, 4.518, 15.86], [4.705, 4.297, 19.644], [8.368, 2.716, 16.1], [3.922, 5.39, 18.854], [0.855, 9.659, 15.417], [2.296, 0.929, 16.431], [9.607, 3.524, 15.725], [8.346, 10.216, 18.803], [3.245, 9.895, 14.642], [9.516, 0.363, 21.026], [5.577, 8.003, 16.869], [10.427, 7.05, 11.587], [7.479, 6.366, 16.188], [5.688, 9.339, 17.611], [0.247, 3.268, 16.732], [4.322, 5.326, 17.353], [2.011, 0.104, 15.123], [9.278, 4.995, 15.616], [4.63, 7.382, 12.618]]}, "structure_after_r2SCAN": {"cell_angstrom": [10.5, 10.5, 30.0], "elements": "Si O Si O O Si Si O Si O O O O Si O Si O O O O Si O Si O O Si Si Si O O O O Si O O Si O O O Si O O O Si O Si O O O O O O O Si Si O O O O O O O Si Si Si O Si O O Si O O O Hf O O O Hf Hf O Hf O O O O O O O O O O Hf O O O Hf O O O Hf O O O O O Hf O O O Hf O Hf O Hf Hf O Hf O O O O O Hf Hf O Hf Hf O O O Hf O Hf Hf O O Hf O O O Hf O Hf Hf P O La P O O O O O O P O O P O O O O O La P O O P O O", "tags": "00001100011011111111101000011110101011010100110101001100111000000000110012211121221212212221111111212211222122122122121112221111221221122122211111111111111111111111111111", "positions_angstrom": [[4.75, 7.036, 8.576], [2.42, 5.132, 5.83], [0.911, 1.338, 6.095], [9.968, 1.146, 5.326], [8.326, 0.682, 11.902], [7.231, 5.568, 9.22], [4.015, 5.354, 6.208], [6.361, 6.863, 8.786], [9.177, 10.267, 5.759], [9.956, 7.274, 9.129], [5.64, 0.937, 11.803], [8.077, 5.046, 7.928], [2.036, 3.528, 12.772], [4.296, 0.662, 10.944], [6.142, 4.588, 9.945], [0.872, 8.391, 11.469], [2.727, 4.274, 10.324], [7.054, 10.352, 16.745], [4.547, 0.775, 9.345], [1.369, 8.825, 9.938], [1.674, 4.849, 9.258], [4.184, 5.686, 7.816], [3.764, 8.09, 11.439], [8.884, 2.545, 8.041], [4.571, 6.675, 5.42], [6.017, 2.934, 6.183], [1.333, 4.062, 6.424], [7.07, 1.492, 11.3], [2.286, 7.909, 12.13], [6.44, 5.568, 12.454], [3.868, 9.67, 11.292], [9.097, 10.41, 7.399], [0.986, 2.422, 13.309], [2.568, 8.235, 5.439], [3.159, 1.758, 11.277], [8.727, 3.839, 7.067], [0.07, 9.698, 11.973], [7.055, 1.306, 9.673], [7.56, 3.459, 5.978], [9.83, 6.206, 10.328], [10.188, 4.301, 6.43], [10.417, 3.073, 14.324], [1.618, 2.688, 5.589], [0.97, 7.788, 8.792], [1.893, 6.433, 8.888], [9.87, 0.574, 11.428], [4.386, 8.223, 7.516], [0.179, 1.813, 12.064], [6.209, 0.022, 7.434], [9.88, 0.709, 9.818], [0.701, 8.116, 7.257], [10.209, 9.089, 5.238], [0.198, 4.862, 9.97], [3.131, 3.357, 11.585], [6.171, 10.5, 5.804], [0.667, 1.459, 7.694], [8.296, 5.789, 10.426], [4.616, 3.818, 11.996], [4.112, 7.351, 10.044], [5.818, 1.536, 5.343], [7.659, 10.104, 5.229], [1.819, 3.884, 7.945], [4.148, 8.184, 5.893], [5.887, 1.155, 8.544], [1.2, 8.951, 5.953], [4.926, 4.071, 5.79], [9.696, 1.158, 8.285], [5.078, 9.391, 5.303], [7.148, 3.051, 11.775], [6.095, 4.264, 11.54], [1.77, 10.483, 5.964], [5.759, 2.565, 7.753], [4.948, 6.779, 19.418], [4.928, 2.548, 24.268], [0.928, 9.552, 22.68], [1.062, 7.57, 18.971], [2.907, 5.441, 18.844], [1.079, 9.511, 20.475], [7.594, 7.798, 23.165], [6.464, 2.166, 18.098], [4.93, 6.047, 24.267], [3.785, 0.799, 24.69], [7.441, 1.003, 21.052], [6.227, 7.797, 24.637], [4.717, 10.15, 17.517], [0.93, 6.05, 22.679], [6.178, 9.551, 22.681], [9.663, 7.674, 17.214], [0.975, 4.298, 24.634], [8.704, 2.548, 22.876], [8.706, 6.048, 22.874], [1.685, 6.073, 20.404], [2.979, 2.549, 18.374], [1.842, 1.216, 13.987], [2.444, 4.273, 21.095], [6.618, 6.071, 20.403], [1.424, 10.196, 18.554], [8.622, 2.486, 19.269], [9.034, 4.298, 24.687], [9.548, 7.0, 19.154], [6.175, 2.549, 22.681], [3.786, 7.799, 24.689], [0.886, 2.439, 19.62], [10.376, 5.445, 20.022], [0.925, 2.547, 22.677], [10.18, 2.547, 24.264], [3.784, 4.299, 24.692], [10.169, 0.846, 16.845], [6.226, 4.297, 24.637], [10.182, 9.547, 24.268], [4.752, 1.758, 19.9], [10.179, 6.047, 24.264], [0.978, 0.799, 24.636], [6.599, 2.587, 20.111], [2.343, 4.298, 23.164], [3.456, 9.549, 22.877], [1.172, 1.7, 17.687], [6.178, 6.048, 22.68], [9.782, 8.485, 20.47], [7.489, 7.719, 21.012], [7.418, 4.268, 21.01], [9.036, 0.8, 24.692], [4.93, 9.549, 24.266], [7.593, 0.798, 23.166], [2.221, 7.897, 21.105], [8.085, 9.688, 20.381], [0.953, 8.679, 17.198], [7.739, 6.158, 18.737], [3.453, 2.549, 22.879], [3.457, 6.047, 22.877], [2.886, 2.437, 20.384], [6.226, 0.8, 24.639], [2.342, 0.798, 23.162], [8.346, 1.277, 17.505], [7.018, 7.959, 11.715], [8.705, 9.549, 22.883], [2.345, 7.798, 23.163], [2.301, 0.67, 21.06], [9.036, 7.796, 24.691], [0.977, 7.8, 24.635], [7.592, 4.298, 23.163], [2.44, 7.674, 16.584], [4.59, 1.666, 17.673], [9.842, 2.315, 20.822], [5.022, 4.536, 15.882], [6.578, 7.317, 14.184], [4.118, 7.702, 15.227], [6.322, 7.126, 12.69], [4.146, 5.262, 14.909], [4.613, 3.111, 16.214], [6.498, 9.265, 19.026], [6.501, 4.672, 15.66], [5.198, 4.402, 19.522], [8.69, 2.873, 16.153], [4.404, 5.506, 18.761], [1.194, 9.749, 15.383], [2.673, 1.052, 16.319], [9.934, 3.638, 15.722], [8.803, 10.28, 18.728], [3.561, 9.973, 14.546], [10.011, 0.45, 20.955], [5.985, 8.105, 16.823], [10.447, 7.05, 11.587], [7.854, 6.514, 16.124], [6.103, 9.442, 17.564], [0.602, 3.41, 16.702], [4.819, 5.475, 17.26], [2.341, 0.191, 15.049], [9.633, 5.108, 15.543], [4.71, 7.421, 12.615]]}, "run_times": ["melt and quench of 2 cells with the learned potential PET-MAD, 64 runs (170 atoms): 2,454 to 5,757 s each on 4 vCPUs (AMD EPYC, Intel Xeon).", "r²SCAN relaxation, 128 runs (170 atoms): 108 to 1,222 s each on 16 vCPUs (AMD EPYC, Intel Xeon).", "HSE06 single point, 4 runs (170 atoms): 408 to 921 s each on 16 vCPUs (AMD EPYC, Intel Xeon)."]}